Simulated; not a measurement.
{"formula": "SrBiO2Cl", "space_group": "Cmcm", "property": "lattice thermal conductivity", "of": {"temperature_K": 300}, "method": {"name": "the phonons' Boltzmann equation with three-phonon, four-phonon and isotope scattering, and wave-like tunnelling between branches, on forces from r²SCAN", "program": "The DFT code, phono3py 4.13 and FourPhonon 1.3, with our own scripts for the force constants", "known_error": "In our test of r²SCAN near 300 K on 44 crystals that are bonded in three dimensions, it lay typically 13% above single crystals' measured values and 50% above polycrystals', and one in ten was off by a factor of 2."}, "notes": ["The crystal is taken as perfectly ordered, and any mixing of its elements on one kind of site, as in a solid solution, would usually lower the conductivity, and greatly if their masses differ widely.", "The conductivity is a mean over directions, for the perfect lattice as it is at 0 K, whether or not that survives to this temperature.", "The force constants were fitted to the forces in 128 randomly displaced supercells, with Born charges found by perturbation theory with r²SCAN.", "The strongest bonds set the cubic forces' share, which says little of a loosely held atom.", "The carriers' medians are weighted by the heat that each mode carries, and that of the free path needn't be the product of the other two. These medians follow whichever modes still carry the heat, so more scattering can raise them.", "The carriers' speed along a direction is only its part that way, and the figures that name no direction are of the mean.", "Branches are counted from the lowest at each wavevector.", "The phonons' mesh has 990 wavevectors, and a listed mode's share of the heat is that of all its equivalent wavevectors together. The modes nearest Γ also stand for the longer waves that the mesh misses, so their shares, and those of the lowest frequencies, depend on the mesh.", "Tunnelling between branches is in the conductivity, and is left out of the shares of the heat and of the medians.", "Wavevectors q are in the reciprocal axes of the conventional cell. After ≡ comes the shortest equivalent one.", "The vibrations are calculated without spin–orbit coupling, which can shift them with such heavy atoms.", "The remaining notes are on the crystal's structure and ground state.", "With spin–orbit coupling a gap in r²SCAN is usually too narrow, so it needn't be nearer the real one than the gap without."], "structure": {"cell": {"a": 5.734, "b": 12.461, "c": 5.612}, "sites": [["Sr", "4c", 0, 0.1096, 0.25], ["Bi", "4c", 0, 0.4182, 0.25], ["O", "8e", 0.267, 0, 0], ["Cl", "4c", 0, 0.7556, 0.25]], "relaxed_in": "r²SCAN", "starting_structure": "a calculated one from the Materials Project"}, "values": {"conductivity_W_per_m_K": 3.0, "conductivity_by_axis_W_per_m_K": {"a": 3.1, "b": 0.98, "c": 5.0}, "isotopically_pure_conductivity_W_per_m_K": 3.1, "conductivity_in_100_nm_grains_W_per_m_K": 2.6, "conductivity_by_axis_within_one_100_nm_grain_W_per_m_K": {"a": 2.7, "b": 0.76, "c": 4.4}, "frequency_below_which_heat_is_carried_in_100_nm_grains_cm-1": {"50%": 61, "90%": 382}, "percent_of_heat_by_the_lowest_three_branches_in_100_nm_grains": 56, "lattice_thermal_diffusivity_mm2_per_s": 1.7, "isochoric_heat_capacity_MJ_per_m3_K": 1.81, "heat_carriers": {"median_free_path_nm": 12, "median_speed_km_per_s": 2.1, "median_lifetime_ps": 6.6, "percent_of_heat_capacity_that_carries_half_the_heat": 4.9}, "heat_carriers_along_the_best_direction": {"median_speed_km_per_s": 2.0, "median_lifetime_ps": 6.4, "percent_of_heat_capacity_that_carries_half_the_heat": 3.4}, "heat_carriers_along_the_worst_direction": {"median_speed_km_per_s": 1.5, "median_lifetime_ps": 13, "percent_of_heat_capacity_that_carries_half_the_heat": 0.39}, "frequency_below_which_heat_is_carried_cm-1": {"50%": 54, "90%": 373}, "percent_of_heat_by_frequency_cm-1": {"0 to 50": 40, "50 to 100": 27, "100 to 150": 6, "150 to 200": 2, "200 to 250": 1, "250 to 300": 3, "300 to 350": 7, "350 to 400": 7, "400 to 450": 2, "over 450": 5}, "percent_of_heat_by_branch": {"1": 14, "2": 25, "3": 22, "4": 3, "5": 2, "6": 1, "7 to 30": 33}, "modes_that_carry_the_most_heat": [{"branch": 3, "at": "q = (0, 0, 1/11)", "equivalent_wavevectors": 2, "frequency_cm-1": 26, "speed_km_per_s": 4.5, "lifetime_ps": 29, "percent_of_heat": 1.5}, {"branch": 3, "at": "q = (0, 1/5, 0)", "equivalent_wavevectors": 2, "frequency_cm-1": 16, "speed_km_per_s": 2.9, "lifetime_ps": 69, "percent_of_heat": 1.4}, {"branch": 3, "at": "q = (1/9, 1/5, 1/11)", "equivalent_wavevectors": 8, "frequency_cm-1": 34, "speed_km_per_s": 3.6, "lifetime_ps": 12, "percent_of_heat": 1.3}, {"branch": 3, "at": "q = (1/9, 0, 1/11)", "equivalent_wavevectors": 4, "frequency_cm-1": 33, "speed_km_per_s": 3.8, "lifetime_ps": 17, "percent_of_heat": 1.2}, {"branch": 3, "at": "q = (0, 1/5, 1/11)", "equivalent_wavevectors": 4, "frequency_cm-1": 28, "speed_km_per_s": 4.1, "lifetime_ps": 14, "percent_of_heat": 1.0}, {"branch": 2, "at": "q = (0, 0, 1/11)", "equivalent_wavevectors": 2, "frequency_cm-1": 11, "speed_km_per_s": 2.0, "lifetime_ps": 90, "percent_of_heat": 0.9}, {"branch": 2, "at": "q = (1/9, 0, 1/11)", "equivalent_wavevectors": 4, "frequency_cm-1": 23, "speed_km_per_s": 2.7, "lifetime_ps": 25, "percent_of_heat": 0.9}, {"branch": 3, "at": "q = (1/9, 1/5, 2/11)", "equivalent_wavevectors": 8, "frequency_cm-1": 52, "speed_km_per_s": 3.4, "lifetime_ps": 10, "percent_of_heat": 0.8}], "heat_capacity_weighted_anharmonic_linewidth_percent_of_frequency": 3.0, "cubic_forces_at_classical_thermal_displacements_percent_of_harmonic": 16, "four_phonon_percent_of_heat_carrying_phonons_scattering": 12, "tunnelling_percent_of_conductivity": 5}, "ground_state": {"method": "r²SCAN", "program": "dft", "energy_above_hull_meV_per_atom": 0, "magnetic_order": "none"}, "notes_on_the_results": {"notes": ["The conductivity would be 15% higher without four-phonon scattering, and 1% lower in the relaxation-time approximation.", "Our own correction for the longest sound waves, which phono3py's mesh samples poorly, gives 5% of the conductivity.", "The grains' walls are taken to scatter every phonon. The conductivity in grains includes 0.17 W/(m K) of tunnelling, which was calculated again with the walls' scattering added to the modes' widths. The values by axis within one grain include tunnelling.", "Tunnelling isn't calculated again for the mean values without four-phonon scattering and with one isotope of each element, but is held at 0.17 W/(m K).", "By the fitted force constants, the lowest optical mode at Γ is 81 cm⁻¹, moving the atoms mostly along a, with 89% of its kinetic energy on Cl; and the lowest mode of the waves that double the cell, at the zone-boundary point q = (1, 0, 0) ≡ (0, 1, 0), is 17 cm⁻¹, moving the atoms mostly along a, with 60% of its kinetic energy on Bi and 29% on Sr. Under 40 cm⁻¹ the fit can be off by tens of cm⁻¹, and can hide a weak instability. A mode can be low because its atoms are heavy, so these shares needn't show which atom is held most loosely.", "A separate calculation of its harmonic spectrum, by frozen waves, found no imaginary mode at its own wavevectors.", "The remaining notes are on the crystal's structure and ground state.", "Without spin–orbit coupling, a wide gap in r²SCAN of an oxide of Bi is typically within about 10% of the measured edge of absorption."]}, "run_times": {"this_property": ["Drawing of randomly displaced supercells: 1 s on 4 vCPUs (AMD EPYC).", "r²SCAN single point, 98 runs: from 10 s (30 atoms, 4 k-points) to 34 s (40 atoms, 2×2×2 k-mesh) on 4 vCPUs (AMD EPYC), summing to 35 min.", "r²SCAN single point, 34 runs: from 7 s (40 atoms, 9 k-points) to 14 s (50 atoms, 2×2×2 k-mesh) on 16 vCPUs (AMD EPYC), summing to 6.0 min.", "r²SCAN DFPT permittivity and Born charges with their ground state (10 atoms, 48 k-points, further k-points of its own for the field's response): 11 s on 16 vCPUs (AMD EPYC).", "phono3py and FourPhonon, phonon Boltzmann transport with three-phonon scattering and randomly sampled four-phonon processes, after a fit of force constants to given forces (10 atoms, 990 three-phonon q-points): 4.4 min on 16 vCPUs (AMD EPYC).", "Together these used 5.1 vCPU-hours."]}}